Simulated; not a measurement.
{"formula": "LaAgNb2O7", "space_group": "I-4m2", "property": "Raman spectrum", "method": {"name": "harmonic modes at Γ, from force constants, Born charges and Raman tensors by perturbation theory in r²SCAN, with Placzek's formula for a powder's areas at 532 nm and 300 K, off resonance", "program": "The DFT code, with our own scripts for the modes, their symmetries and their areas", "known_error": "In our tests on 40 insulators, half of 110 measured Raman lines were met within 1.4%, and nine in ten within 7%; the line of largest area was the one that is measured strongest in 8 of 10 crystals (whose spectra we took from memory), and no efficiency was set against a measured one."}, "notes": ["Strongest means of largest area. Widths aren't calculated, and a narrow line may stand taller.", "Only a few kinds of bond are examined in naming a mode's motion, so it may also stretch others.", "Polar modes are given at their transverse frequencies, with only the Raman area that is scattered within about 15 cm⁻¹ of those. Their longitudinal and oblique waves scatter at other frequencies, and are left out of the lines, the total and the shares.", "Stability away from Γ wasn't calculated.", "The remaining notes are on the crystal's structure and ground state.", "r²SCAN puts Cu's and Ag's filled d levels too high, so such a compound's gap is typically 0.8 to 1.5 eV too narrow, and can close."], "caution": "Some of these results are doubtful; see the notes after them.", "values": {"lines_allowed_by_symmetry": 20, "strongest_line_cm-1": 899, "strongest_line_percent_of_area": 31, "strongest_line_efficiency_1e-9_per_cm_per_sr": 950, "total_efficiency_1e-9_per_cm_per_sr": 3000, "lines": [{"frequency_cm-1": 43, "symmetry": "E", "area_percent_of_strongest": null, "kinetic_energy_and_motion": "Ag 67%, La 25%"}, {"frequency_cm-1": 68, "symmetry": "E", "area_percent_of_strongest": 5, "kinetic_energy_and_motion": "La 44%, O 32%, Nb 17%"}, {"frequency_cm-1": 92, "symmetry": "B2", "area_percent_of_strongest": 3, "kinetic_energy_and_motion": "Ag 78%"}, {"frequency_cm-1": 104, "symmetry": "E", "area_percent_of_strongest": 41, "kinetic_energy_and_motion": "Nb 85%"}, {"frequency_cm-1": 153, "symmetry": "A1", "area_percent_of_strongest": 16, "kinetic_energy_and_motion": "Nb 73%, O 27%"}, {"frequency_cm-1": 155, "symmetry": "E", "area_percent_of_strongest": "<1", "kinetic_energy_and_motion": "O 65%, Nb 33%"}, {"frequency_cm-1": 174, "symmetry": "E", "area_percent_of_strongest": 2, "kinetic_energy_and_motion": "O 90%"}, {"frequency_cm-1": 182, "symmetry": "B2", "area_percent_of_strongest": 3, "kinetic_energy_and_motion": "La 59%, Nb 31%"}, {"frequency_cm-1": 186, "symmetry": "E", "area_percent_of_strongest": 19, "kinetic_energy_and_motion": "O 91%"}, {"frequency_cm-1": 241, "symmetry": "E", "area_percent_of_strongest": 19, "kinetic_energy_and_motion": "O 93%"}, {"frequency_cm-1": 268, "symmetry": "E", "area_percent_of_strongest": 47, "kinetic_energy_and_motion": "O 96%"}, {"frequency_cm-1": 276, "symmetry": "A1", "area_percent_of_strongest": "<1", "kinetic_energy_and_motion": "O 100%"}, {"frequency_cm-1": 304, "symmetry": "B2", "area_percent_of_strongest": 19, "kinetic_energy_and_motion": "O 100%"}, {"frequency_cm-1": 401, "symmetry": "B2", "area_percent_of_strongest": "<1", "kinetic_energy_and_motion": "O 74%, Nb 21%"}, {"frequency_cm-1": 466, "symmetry": "A1", "area_percent_of_strongest": 7, "kinetic_energy_and_motion": "O 88%"}, {"frequency_cm-1": 504, "symmetry": "B2", "area_percent_of_strongest": "<1", "kinetic_energy_and_motion": "O 99%"}, {"frequency_cm-1": 591, "symmetry": "E", "area_percent_of_strongest": 35, "kinetic_energy_and_motion": "O 98%; stretches Nb–O"}, {"frequency_cm-1": 605, "symmetry": "E", "area_percent_of_strongest": "<1", "kinetic_energy_and_motion": "O 98%; stretches Nb–O"}, {"frequency_cm-1": 817, "symmetry": "B2", "area_percent_of_strongest": "<1", "kinetic_energy_and_motion": "O 89%; stretches Nb–O"}, {"frequency_cm-1": 899, "symmetry": "A1", "area_percent_of_strongest": 100, "kinetic_energy_and_motion": "O 85%, Nb 15%; stretches Nb–O"}], "optical_modes_by_where_symmetry_allows_them": {"Raman": "4A1", "Raman and infrared": "6B2 + 10E"}, "mean_electronic_permittivity": 4.73}, "structure": {"cell": {"a": 3.888, "c": 21.438}, "sites": [["Ag", "2a", 0, 0, 0], ["La", "2c", 0, 0.5, 0.25], ["Nb", "4f", 0, 0.5, 0.6441], ["O", "2d", 0, 0.5, 0.75], ["O", "4e", 0, 0, 0.1633], ["O", "4e", 0, 0, 0.3354], ["O", "4f", 0, 0.5, 0.5609]], "relaxed_in": "r²SCAN", "starting_structure": "a calculated one from the Materials Project"}, "ground_state": {"method": "r²SCAN", "program": "dft", "energy_above_hull_meV_per_atom": 54, "magnetic_order": "none"}, "notes_on_the_results": {"notes": ["Its lines under 50 cm⁻¹ aren't counted among the strongest, in the shares or in the efficiencies. They lie close to the laser's own line, and their areas go nearly as the inverse square of an unsure frequency. As calculated, and in percent of the strongest line above 50 cm⁻¹, the area is 12 at 43 cm⁻¹.", "In the vibration at 899 cm⁻¹, with the largest move of an atom taken as 0.1 Å, the first-order changes of length include −0.01 to +0.12 Å for Nb–O (1.79 to 1.99 Å long, and changing most at 1.79) and −0.06 Å for Ag–O (2.34 Å long).", "For the three strongest lines above 50 cm⁻¹, the sites with at least 15% of the kinetic energy are: O4 (84%) and Nb (15%) in the A1 line at 899 cm⁻¹; O4 (65%) and O1 (28%) in the E line at 268 cm⁻¹; Nb (85%) in the E line at 104 cm⁻¹. An element's sites are numbered in the structure's order.", "With a least direct gap of only 1.53 eV in r²SCAN, the Raman strengths are rough, and in our test a gap of 1.2 eV gave ZnO the wrong strongest line. They grow fast as a gap narrows, so any error in the gap shows in them, and a laser of 2.33 eV that is near the real gap, or above it, gives other strengths, by resonance."]}, "run_times": {"this_property": ["r²SCAN DFPT Γ-point phonons, permittivity and Born charges with their ground state (11 atoms, 100 k-points, further k-points of its own for the field's response): 2.6 min on 4 vCPUs (Intel Xeon Platinum 8488C).", "r²SCAN DFPT Γ-point phonons with their ground state (11 atoms, 400 k-points): 5 s on one H100 GPU.", "r²SCAN DFPT Raman tensors and χ⁽²⁾ with their ground state (11 atoms, 72 k-points, 243-point k-mesh for the density and further k-points of its own for the field's response): 2.5 min on 16 vCPUs (Intel Xeon).", "Together these used 51 vCPU-minutes and 5 s of an H100."]}}